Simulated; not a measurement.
{"formula": "TlEuI3", "space_group": "Cmcm", "property": "magnetic ordering temperature, exchange couplings and magnons", "method": {"name": "r²SCAN+U (U = 5.4 eV on Eu) linear response, with a classical Monte Carlo", "program": "The DFT code and UppASD 6.0.2", "known_error": "It gave 0.5 to 2.9 times the measured one, and came within a quarter for none."}, "notes": ["These values belong to the calculated collinear order, which may well not be the real one, and another order would have others.", "The spins are turned slightly, with all the electrons free to relax, and the energy is mapped on E = −Σ J e·e over pairs of unit vectors, so a positive J favours parallel spins.", "The model leaves out anisotropy, which can hold a collinear order against a small gain.", "The Curie–Weiss temperature is much rougher than an ordering temperature, and can have the wrong sign where couplings compete.", "A coupling's neighbours are the number of such pairs that an atom of its first site has, on average.", "With the same couplings, quantum spins S would have mean-field and Curie–Weiss temperatures (S + 1)/S times as large as these classical ones.", "The model leaves out the spins' dipolar energy, which matters where they order at a few kelvin.", "With a U the couplings and magnons may still be too strong. Classical spins order too low, which can hide that in the temperature.", "The values leave out spin–orbit coupling.", "The remaining notes are on the crystal's structure and ground state.", "r²SCAN can make the volume of a compound of divalent Eu 5% too small.", "r²SCAN puts europium's filled 4f states too high, so the real gap may be much wider than r²SCAN's.", "The ground state's two gaps alone don't show whether spin–orbit coupling has inverted the bands.", "With spin–orbit coupling a gap in r²SCAN+rVV10 is usually too narrow, unless the bands are inverted, so it needn't be nearer the real one than the gap without.", "r²SCAN+rVV10 can choose the wrong magnetic order, or give one to a crystal that really has none."], "caution": "Some of these results are doubtful; see the notes after them.", "values": {"curie_temperature_K": null, "mean_field_temperature_K": null, "curie_weiss_temperature_K": 0.86, "model_keeps_the_order": false, "magnon_bandwidth_meV": null, "mean_spins_with_what_they_induce_μB": {"Eu": 7.0}, "chief_couplings": [{"pair": "Eu–Eu", "distance_Å": 4.64, "neighbours": 2, "J_meV": 0.24}, {"pair": "Eu–Eu", "distance_Å": 5.9, "neighbours": 2, "J_meV": -0.12}]}, "structure": {"cell": {"a": 4.643, "b": 15.025, "c": 11.804}, "sites": [["Tl", "4c", 0, 0.2499, 0.25], ["Eu", "4a", 0, 0, 0], ["I", "4c", 0, 0.919, 0.25], ["I", "8f", 0, 0.3578, 0.5593]], "relaxed_in": "r²SCAN+rVV10", "starting_structure": "a calculated one, made by putting other elements into a structure from the Materials Project or the Crystallography Open Database and relaxing it with the learned potential PET-OMat"}, "ground_state": {"method": "r²SCAN+rVV10", "program": "dft", "energy_above_hull_meV_per_atom": 0, "magnetic_order": "ferromagnetic", "kind_of_order_is_decided_in_this_method": false}, "notes_on_the_results": {"notes": ["Europium's couplings are weak, so they can be sensitive to the PAW data, to the U, and to the orbitals on which that acts, which here are orthogonalised pseudo-atomic ones.", "In this calculation it is an insulator.", "All of one atom's couplings add up to: Eu +0.22 meV. The model fades them out between 7 and 14 Å, and each sum is of the faded ones, though the chief couplings are given whole.", "Cooled in UppASD, the model ends in another collinear order, 0.26 meV per spin below this order. That gain is 70.1% of the cooled state's energy. In that state the Eu–Eu pairs at 5.90 Å that are parallel in this order have a mean cosine of −1.00, and the Eu–Eu pairs at 10.24 Å that are parallel in this order have a mean cosine of −1.00.", "In a classical Monte Carlo (UppASD) the cooled state orders at 1.6 K, against 2.9 K in mean field. Since that state isn't the collinear order that was calculated, neither of its temperatures is given as a value. Couplings from small turns may not hold so far from the calculated order, so they suggest only that turning some spins would lower it.", "The response is on a k-mesh of 81 points, with a smearing of 0.05 eV.", "The remaining notes are on the crystal's structure and ground state.", "The magnetic order is undecided, since the lowest states are too close to rank with confidence.", "The gap depends on the order: in r²SCAN+rVV10 and on the same k-points, another state, with opposed spins and no net moment, has a gap that is 0.10 eV wider."]}, "run_times": {"this_property": ["r²SCAN+U single point (10 atoms, 48 k-points, spin-polarised, light settings): 23 s on 4 vCPUs (Intel Xeon).", "r²SCAN+U single point with exchange couplings (10 atoms, 81 k-points, spin-polarised): 7.6 min on 8 vCPUs (Intel Xeon).", "UppASD, classical Heisenberg Monte Carlo temperature scan with the model's ground state (2 spins and 50 couplings per cell, supercells of some thousands of spins): 1.8 min on 2 vCPUs (AMD EPYC).", "Together these used 66 vCPU-minutes."]}}